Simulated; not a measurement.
{"material": "amorphous Si₄₈Y₂₇Mg₂₅ oxide", "family": "silicate, aluminate and oxynitride glasses", "design": {"Al": 0, "Mg": 25, "Sr": 0, "La": 0, "Y": 27, "Sc": 0, "Ta": 0, "Ti": 0, "nitrogen": 0}, "nominal_atomic_percent": {"Si": 18.36, "Y": 10.32, "Mg": 9.56, "O": 61.76}, "method": "A learned potential (a NEP fitted to r²SCAN) cooled 16 melts of about 400 atoms from 3834 K at 7 K/ps in LAMMPS. Anions were kept from pairing in the melts, and any percentage of N in the name is of the anions. The densities and neighbours are the potential's, at 300 K, over the 16 that stayed amorphous. The mean coordination counts the anions around a cation, which lie within 2.7 Å of Mg, 2.1 Å of Si and 3 Å of Y. The neighbours are counted in the same way. The rest are means over small cells, which the potential quenched faster. r²SCAN in the DFT code relaxed the atoms without spin, in a cell whose volume the potential had set, and HSE06 was run on the result. A gap lies between a cell's highest filled and lowest empty levels at Γ, so tail and defect states count. The formation energy is from the elements' crystals and O₂ and N₂ molecules, with no correction. The quench is many orders of magnitude faster than any real melt's, and the glass has no hydrogen or pores, so a deposited film may be denser or lighter. This composition may crystallise or unmix when it is really melted.", "check_against_measurements": {"summary": "This method's density was compared with 56 measurements on bulk silicate, aluminate and oxynitride glasses, of which 23 were new after the potential's last refit. It was 4% low on average and 11% low at worst, in the only glass with Ta, and a change between two glasses was off by 3.7% (root mean square). Only one glass had Ti, and every one with nitrogen also had Mg, Sr, Sc, Y or La. The number density is the same quantity over the known mean mass, so it has the same errors. No deposited film was compared, and nor was any gap, formation energy or coordination number.", "properties": {"density": {"bar": "met", "least_change_taken_as_resolved": "8%"}, "number density": {"bar": "met", "least_change_taken_as_resolved": "8%"}}}, "density_g_per_cm3": {"mean": 3.387, "standard_error": 0.013}, "atoms_per_nm3": {"mean": 76.832, "standard_error": 0.248}, "mean_coordination": {"mean": 4.944, "standard_error": 0.012}, "formation_energy_ev_per_atom": {"mean": -3.174, "standard_error": 0.005}, "r2scan_gap_ev": {"mean": 4.556, "standard_error": 0.105}, "hse06_gap_ev": {"mean": 5.625, "standard_error": 0.116}, "each_glass_density_g_per_cm3": [3.424, 3.258, 3.41, 3.354, 3.321, 3.423, 3.431, 3.351, 3.332, 3.431, 3.4, 3.387, 3.449, 3.376, 3.399, 3.445], "neighbours": {"Mg": {"O": {"number": 4.882, "distance_angstrom": 2.086}}, "Si": {"O": {"number": 4.003, "distance_angstrom": 1.636}}, "Y": {"O": {"number": 6.669, "distance_angstrom": 2.375}}}, "small_cells": {"asked": 6, "relaxed": 6, "with_hse06": 6, "whose_relaxation_ended_early": 0, "with_crystalline_order": 0}, "run_times": ["a learned potential's quench at 7 K/ps in LAMMPS, 4 melts to a run, 4 runs (398 to 400 atoms): 3,096 to 3,629 s each on 4 vCPUs (AMD EPYC, Intel Xeon).", "a learned potential's quench of 6 small cells in LAMMPS (81 atoms): 223 s on 4 vCPUs (AMD EPYC).", "r²SCAN relaxation, 6 runs (76 to 81 atoms): 20 to 50 s each on 16 vCPUs (Intel Xeon).", "r²SCAN single point, 6 runs (76 to 81 atoms): 7 to 13 s each on 16 vCPUs (Intel Xeon).", "HSE06 single point, 6 runs (76 to 81 atoms): 16 to 30 s each on 16 vCPUs (Intel Xeon)."]}